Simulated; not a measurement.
{"step": "SiBr3I* → SiBr3* + I*", "face": "C54-TiSi₂(131)", "about": "Part of a network of reactions for the thermal atomic layer deposition of TiSi2 on itself. The slab was cut from the crystal at rev-vdW-DF2's lattice (a = 4.805, b = 8.267, c = 8.541 Å), and is 7.5 Å thick, with its lowest 50% of atoms held and Si and Ti outermost. In rev-vdW-DF2 its surface energy is 10% above that of the lowest face that was tried, (111), at chemical potentials midway between those of the film's equilibria with its two neighbouring solids. In rev-vdW-DF2's tests of this slab with Cl, CO and an adatom, a finer k-mesh than the energies' moved an energy of adsorption by up to 0.01 eV (0.8%), a wider cell (where the site was the same) by 0.008 eV (0.5%), and more held layers by 0.01 eV (0.7%), where the percentages are of those energies' mean size. By rev-vdW-DF2's static energies this ending would take up more Si even at the film's Si-poor limit, so a lone fragment here binds to a face that would probably be partly covered. The film is taken to be this form of the crystal, though it may grow in another, or be amorphous.", "method": "Plane-wave PAW DFT in our DFT code. rev-vdW-DF2 made the structures and vibrations, from starts that learned potentials proposed, and r²SCAN+rVV10, optB88-vdW and RPBE are single points on those structures. optB88-vdW is close kin to rev-vdW-DF2, so their agreement shows little, and RPBE has no dispersion, so it binds large fragments too weakly. A star marks what is adsorbed. Each fragment is alone in its cell on a clean face, where a film that grows is crowded and rough. Energies are electronic, with no zero-point energy unless they say so. The slab is Ti24Si48, with its lowest 36 atoms held, in a cell of 1.11 nm² by 25 Å, with a dipole correction. Its k-mesh is 2×2 shifted for structures and 3×3 shifted for energies, which are extrapolated from a Gaussian smearing of 0.2 eV. Each energy had a search for lower electronic states. rev-vdW-DF2's also tested for a magnet, and the other methods have spin only where it found one. Wavenumbers are with the slab held still, so by the reduced mass the stretch of a bond to one of its atoms is too low, by up to about half where that atom is much the lighter. Reactants and products are each at their lowest found, and apart, from runs that aren't among those timed here. For a metal complex that any cycle doses, a whole silane, H2, O2, O3 and N2O, that is only among the forms in which it lands from the gas. Free molecules and solids were relaxed in rev-vdW-DF2 too, in cells and meshes of their own, and each method has one cutoff for them and the slab. Atoms count as bonded within 1.22 times the sum of their covalent radii plus 0.1 Å, and hollows of different stacking aren't told apart.", "search": "The learned potential PET-MAD began 18 scans and 40 guesses with the bonds half made, and refined the lowest, which it also tried at 24 other places. Another learned potential climbed from 32 copies of the lowest tops. DFT tried 2 of the lowest paths, and a lower one may exist. Moves between sites and conformers are taken to be faster than the step. One calculator jumped between all these structures, which is the likely cause of any warning on its trajectory's energy.", "known_errors": ["Against 15 barriers of small molecules on Ru, Rh, Ir and NiAl, derived from measurements (three are those of functionals that match molecular beams, one of them RPBE), the mean absolute error was 0.41 eV (46% of the mean size) in rev-vdW-DF2, 0.50 (55%) in r²SCAN+rVV10, 0.35 (39%) in optB88-vdW and 0.16 (18%) in RPBE. On average rev-vdW-DF2 put the 7 from the gas 0.56 eV (77%) too low, the 5 splittings on the surface 0.29 eV (31%) too low and the 3 recombinations 0.28 eV (22%) too high. In rev-vdW-DF2, 29 differences between them of over 0.2 eV (0.87 on average) were 58% off, and 86% had the right sign. So rev-vdW-DF2 missed our pass mark (0.2 eV and 25%, with differences under 50% off and 85% right in sign). RPBE met it. Trends between faces are barely tested. No measured case had a halogen, a precursor or a large ligand, or was on Mo or a silicide.", "A random 162 steps were searched again on PET-MAD alone, about three times as hard and from another seed. In rev-vdW-DF2 its top was over 0.1 eV lower (about 14% of a typical barrier) in 24, and that much higher in 11. Only 10 of the lower ones were converged saddles that lead to the products, and those were at most 0.5 eV lower.", "As a test of the program alone, VASP made r²SCAN+rVV10 single points on the same structures for 1099 steps of smaller fragments without spin. Its barriers differed from our DFT code's by a mean 0.004 eV (0.6% of their mean size), and by at most 0.03."], "outcome": "On the lowest proposed path DFT found no saddle, and its start relaxed straight to the products. The top is no stationary point: DFT relaxed it with its reacting coordinates held where PET-MAD's path was highest, and with springs on any other bond within the adsorbate that was about to part.", "top_above_the_reactants_eV": {"rev-vdW-DF2": -0.08, "r²SCAN+rVV10": -0.04, "optB88-vdW": -0.08, "RPBE": -0.02, "range": "0.06 eV, of values near zero (0.04 eV without RPBE)"}, "top_above_the_free_molecule_eV": {"rev-vdW-DF2": -2.59, "r²SCAN+rVV10": -2.43, "optB88-vdW": -2.67, "RPBE": -1.05, "range": "1.62 eV, 74% of their mean size (0.24 eV without RPBE)", "signs": "agree"}, "reaction_energy_eV": {"rev-vdW-DF2": -1.4, "r²SCAN+rVV10": -1.46, "optB88-vdW": -1.38, "RPBE": -1.4, "range": "0.08 eV, 6% of their mean size (0.08 eV without RPBE)", "signs": "agree"}, "rates": {"about": "By transition-state theory, at kT/h over the highest in free energy of the top and the two sides, with no tunnelling, diffusion or count of equivalent paths. Where two fragments meet, a constant is per site, and is to be multiplied by both coverages. The adsorbate's atoms vibrate harmonically on a rigid slab, with imaginary modes and those under 50 cm⁻¹ raised to that, which understates the entropy of what is loosely bound.", "°C": [200, 300, 400], "forward": {"rev-vdW-DF2_zero_point_change_to_the_top_eV": 0.0, "rev-vdW-DF2_prefactor_over_the_top_at_300_°C_per_s": "1.7e+12", "log10_rate_constant_per_s": {"rev-vdW-DF2": [13.0, 13.0, 12.9], "r²SCAN+rVV10": [12.7, 12.6, 12.6], "optB88-vdW": [13.0, 13.0, 12.9], "RPBE": [12.5, 12.5, 12.5], "range": [0.5, 0.5, 0.4], "range_without_RPBE": [0.3, 0.4, 0.3]}}, "backward": {"rev-vdW-DF2_zero_point_change_to_the_top_eV": 0.0, "rev-vdW-DF2_prefactor_over_the_top_at_300_°C_per_s": "1.7e+12", "log10_rate_constant_per_s": {"rev-vdW-DF2": [-1.9, 0.7, 2.4], "r²SCAN+rVV10": [-3.0, -0.3, 1.5], "optB88-vdW": [-1.8, 0.8, 2.5], "RPBE": [-2.4, 0.1, 1.9], "range": [1.2, 1.1, 1.0], "range_without_RPBE": [1.2, 1.1, 1.0]}}, "from_the_gas": {"about": "Of an ideal gas that is trapped at every collision, and then either leaves or takes this step, on 15 sites a nm².", "collisions_per_site_and_s_at_10_Pa": [4100.0, 3700.0, 3400.0], "log10_chance_per_collision": {"rev-vdW-DF2": [0.0, 0.0, 0.0], "r²SCAN+rVV10": [0.0, 0.0, 0.0], "optB88-vdW": [0.0, 0.0, 0.0], "RPBE": [0.0, 0.0, 0.0], "range": [0.0, 0.0, 0.0], "range_without_RPBE": [0.0, 0.0, 0.0]}}}, "in_rev-vdW-DF2": {"apart": {"SiBr3I*": "Si to 1 Ti; Br to 1 Ti; I to 2 Ti", "SiBr3*": "Br to 1 Ti (×2); Si to 1 Si and 2 Ti", "I*": "I to 1 Ti"}, "along_the_path": {"top": {"eV_against_the_top_on_the_structures_mesh": 0.0, "parting_Si2–I5_Å": 3.46, "bonded": "Si to 1 Ti; Br to 2 Ti; I to 1 Si and 1 Ti"}, "after": {"eV_against_the_top_on_the_structures_mesh": -0.49, "parting_Si2–I5_Å": 6.14, "bonded": "Si to 1 Ti; Br to 2 Ti; I to 1 Ti"}}, "at_the_top": {"bonds_to_the_slab_Å": {"Si2–Ti(s)": [2.63], "Br3–Ti(s)": [2.6, 2.89], "I5–Ti(s)": [2.96], "I5–Si(s)": [2.98]}, "own_bonds_Å": {"Br1–Si2": 2.27, "Si2–Br3": 2.67, "Si2–Br4": 2.27}, "bader_charge_e": -1.09, "bader_charges_e": {"Br1": -0.63, "Si2": 1.15, "Br3": -0.56, "Br4": -0.62, "I5": -0.43}, "work_function_eV": {"clean": 4.38, "with_it": 5.15}, "d_band_centre_of_the_bonded_atoms_when_clean_eV": 1.04, "largest_move_of_a_slab_atom_Å": 0.16, "wavenumbers_cm-1": "17 28 34 42 58 60 65 85 88 104 131 139 191 379 381", "structure_Å": "Br1 0.00 0.00 3.47; Si2 0.77 -1.78 2.29; Br3 3.28 -0.89 2.00; Br4 1.51 -3.23 3.89; I5 -1.93 -3.94 2.20; Ti(s) -0.44 -2.51 0.08; Ti(s) 4.10 -2.11 -0.49; Ti(s) 3.22 0.75 -0.01; Si(s) -1.93 -4.50 -0.73"}}, "notes": ["In rev-vdW-DF2, r²SCAN+rVV10, optB88-vdW the top lies below the reactants or the products, so the barrier is only the rise to the higher of those."], "doubts": ["Some of these results are doubtful; see the notes after them."], "notes_on_the_results": {"doubts": ["On PET-MAD the molecule broke as it landed in 85 of 112 tries, so it probably also has a faster way to split than this one."]}, "run_times": ["a search for a fragment's poses with the learned potential PET-MAD (77 atoms): 908 s on 16 vCPUs (Intel Xeon).", "a search for a step's saddles with the learned potential PET-MAD (77 atoms): 1,292 s on 16 vCPUs (AMD EPYC).", "rev-vdW-DF2 search for a saddle and its ends in our DFT code, with the learned potential PET-MAD choosing the steps, 2 runs (77 atoms): 784 to 989 s each on 16 vCPUs (Intel Xeon).", "rev-vdW-DF2 relaxation of a slab in our DFT code (72 atoms): 31 s on 16 vCPUs (AMD EPYC).", "rev-vdW-DF2 single point on a slab in our DFT code, with a search for lower electronic states, 3 runs (72 to 77 atoms): 14 to 358 s each on 16 vCPUs (AMD EPYC, Intel Xeon).", "r²SCAN+rVV10 single point on a slab in our DFT code, with a search for lower electronic states, 2 runs (72 to 77 atoms): 104 to 119 s each on 16 vCPUs (AMD EPYC, Intel Xeon).", "optB88-vdW single point on a slab in our DFT code, with a search for lower electronic states, 2 runs (72 to 77 atoms): 28 to 31 s each on 16 vCPUs (AMD EPYC).", "RPBE single point on a slab in our DFT code, with a search for lower electronic states, 2 runs (72 to 77 atoms): 27 to 40 s each on 16 vCPUs (AMD EPYC, Intel Xeon).", "searches for saddles and their ends with a learned potential, and not DFT (77 atoms): 23 s on one shared H100.", "rev-vdW-DF2 force constants of an adsorbate by finite differences in our DFT code (77 atoms): 321 s on 16 vCPUs (Intel Xeon)."]}